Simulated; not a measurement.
{"formula": "Na3Sr2NpO6", "space_group": "C2/m", "property": "band gap", "method": {"name": "HSE06, without phonons or spin–orbit coupling", "program": "dft", "known_error": "We have no test on such magnets, and in our tests on four magnetic dioxides of actinides HSE06 missed the measured gap by 0.3 eV on average."}, "notes": ["The least direct gap is taken within one spin.", "HSE06's band edges were sought on its k-mesh, at points where the ground state's bands lie at or near their edges, and where its own levels pointed to a narrower gap. So a place that symmetry doesn't fix is usually taken from those bands, and is only rough.", "Spin–orbit coupling, which is left out, splits a partly filled f shell, and may change this gap markedly.", "Coordinates of k are in the reciprocal axes of the conventional cell.", "The remaining notes are on the crystal's structure and ground state.", "A partly filled 5f shell has several states in r²SCAN, and a calculation can end in one that is up to 0.1 eV per atom above the lowest, with another gap and another ranking of the magnetic orders.", "The ground state's moments on neptunium are the spins alone, without the orbital moments that spin–orbit coupling brings. The real moments on neptunium, and their order, may be quite different, or they may vanish.", "r²SCAN puts the filled 5f levels of neptunium too high and the empty ones too low, so the real gap may be much wider than r²SCAN's, as it was by 1.5 to 2 eV in our tests of three dioxides.", "r²SCAN can choose the wrong magnetic order, or give one to a crystal that really has none."], "caution": "The crystal's structure or ground state is in some doubt; see the notes after the results.", "structure": {"cell": {"a": 6.171, "b": 10.715, "c": 5.875, "beta": 110.31}, "sites": [["Na", "2a", 0, 0, 0], ["Na", "4g", 0, 0.3456, 0], ["Sr", "4h", 0, 0.1681, 0.5], ["Np", "2d", 0, 0.5, 0.5], ["O", "4i", 0.2773, 0, 0.7112], ["O", "8j", 0.2202, 0.3548, 0.7227]], "relaxed_in": "r²SCAN", "starting_structure": "a calculated one from the Alexandria database"}, "values": {"band_gap_eV": 3.12, "gap_type": "indirect", "valence_top_at": "near k = (0.64, 0, −0.42)", "conduction_bottom_at": "zone-boundary point k = (0, 0, 0.5)", "least_direct_gap_eV": 3.24, "least_direct_gap_at": "zone-boundary point k = (0, 0, 0.5)", "band_gap_with_spin_orbit_eV": null}, "ground_state": {"method": "r²SCAN", "program": "dft", "energy_above_hull_meV_per_atom": 17, "band_gap_eV": 1.13, "band_gap_with_spin_orbit_eV": 1.0, "magnetic_order": "ferromagnetic", "kind_of_order_is_decided_in_this_method": false}, "notes_on_the_results": {"notes": ["Both edges belong to the majority spin.", "HSE06 with spin–orbit coupling isn't set up here for magnets. The change that the coupling makes in r²SCAN would leave a gap of 2.99 eV, but what it does to this partly filled shell there needn't hold in HSE06.", "The remaining notes are on the crystal's structure and ground state.", "The magnetic order is undecided, since the lowest states are too close to rank with confidence."]}, "run_times": {"this_property": ["HSE06 single point with band energies, 2 runs (12 atoms, 36 k-points, bands at 4 k-points, spin-polarised): 3.5 min each on 16 vCPUs.", "PBEsol+U single point, 2 runs (12 atoms, 20 k-points, spin-polarised): 16 to 32 s each on 4 vCPUs (Intel Xeon).", "PBEsol+U search for the lowest filling of the orbitals (12 atoms, 20 k-points, spin-polarised, light settings): 61 s on 4 vCPUs (Intel Xeon).", "Together these used 2.0 vCPU-hours."]}}